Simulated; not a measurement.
{"material": "amorphous SiO₂/largely crystalline HfO₂ with an oxide layer of 75% Mg and 25% Sc", "family": "dipole layers between amorphous silica and largely crystalline hafnia", "design": {"dopant": "Mg", "codopant": "Sc", "share": 25}, "added_cations_1e14_per_cm2": {"Mg": 5.44, "Sc": 1.81}, "method": "Learned potentials made this structure. NEP89 quenched the two films, and PET-MAD relaxed them, and then, with every mass set to 25 u, melted the middle of the stack at 5000 K, held it at 3200 K for 4.5 ps, cooled it to 1400 K in 9 ps and then to 100 K, and relaxed it. r²SCAN at 500 eV (PAW, Γ point, dipole correction) then relaxed it for up to 12 steps, towards 0.12 eV/Å. Atoms tagged 0 stayed where the potentials put them, and those tagged 2 moved as one body. The undoped stacks' and crystalline oxides' values were calculated beforehand in the DFT code, with the same PAW files. A threshold shift is the vacuum step of a blank, which is the same stack with a layer of HfO₂, less this stack's.", "check_against_measurements": "This method missed its check: for six elements, differences between mean shifts were 0.32 V off, where 0.25 was allowed and predicting no change gives 0.44. That supports a large change's direction, and not its size. The other quantities are unchecked. Measured with Sc alone, in other stacks: −0.05 V for a whole film of its oxide, with fixed charge taken out (Adachi et al., ECS Transactions 11(4), 157, 2007).", "limits": "There is no silicon channel, gate metal or fixed charge, and the layer was put at the interface by hand. The potentials have no explicit long-range electrostatics. PET-MAD's energies favour large dipoles more than r²SCAN's do, so it probably exaggerates differences between layers. The slab's free faces can set its gap. The melt's height is fixed by an assumed volume for each oxide, which the added thickness mostly repeats.", "note": "This is one small glass. Its step scatters from glass to glass by 0.6 to 1.2 V, depending on the layer, so only the mean of many is a prediction. A state's shares are as the DFT code divides it among the atoms, and another division would give other shares.", "zero_of_the_shifts": "The blank only adds HfO₂ to HfO₂, which should shift nothing, yet its vacuum step lies 0.26 ± 0.05 V from that of the stack with no layer, for an unknown cause. So the zero of these shifts is unsure by about that much, and those from the blank were mostly more negative than the measured ones.", "threshold_shift_of_all_cells_V": {"mean": -0.385, "standard_error": 0.079, "cells": 128, "mean_from_the_stack_with_no_layer": -0.121}, "r2SCAN": {"vacuum_step_hafnia_less_silica_eV": -1.302, "slab_gap_eV": 3.843, "highest_filled_state_shares": {"O": 0.96, "Si": 0.03, "Hf": 0.0, "Mg": 0.01, "Sc": 0.0}, "lowest_empty_state_shares": {"O": 0.41, "Si": 0.0, "Hf": 0.58, "Mg": 0.0, "Sc": 0.01}, "threshold_shift_V": 0.295, "largest_force_left_eV_per_angstrom": 0.081, "dopants": {"Mg": {"effective_coordination_number": 3.89, "oxygen_bond_angstrom": 1.977, "share_of_its_oxygens_on_Si": 0.67, "share_of_its_oxygens_on_Hf": 0.29}, "Sc": {"effective_coordination_number": 5.16, "oxygen_bond_angstrom": 2.071, "share_of_its_oxygens_on_Si": 0.22, "share_of_its_oxygens_on_Hf": 0.56}}, "Si_O_Si_bridges": 42, "oxygens_on_one_Si": 13, "O_O_bonds": 0}, "structure_from_the_learned_potentials": {"cell_angstrom": [10.5, 10.5, 28.0], "elements": "O Si O Si O O O O O O Si O Si O O O O Si O Si O O O Si O O Si O O O O Si Si Si O O Si O Si O O O O O O O Si Si Si O Si O Si Si O Si O O O O Si O Si Si O O O O O O Si O O Hf O O Hf Hf Hf Hf O Hf O O Hf O Hf Hf Hf Hf O Hf O O O Hf O O Hf Hf O O O O O O O O O O O Hf Hf O O O O O Hf O Hf Hf O Hf Hf O O O Hf O O O O O O O Hf O O O O O O O Mg O Sc O Mg O O O O Mg Sc Mg O O Mg O Mg", "tags": "01110011101001001010010001100110000011100011000111010000011110111111101121121222211212222111122112211222212212121121222121121112222112111112121111111111111111111", "positions_angstrom": [[3.092, 1.121, 7.521], [0.444, 9.597, 10.625], [5.293, 5.797, 9.812], [5.801, 9.034, 10.947], [2.183, 6.984, 5.729], [3.866, 6.94, 7.77], [2.174, 2.262, 9.372], [10.223, 8.366, 9.811], [5.418, 8.13, 15.476], [9.058, 6.115, 8.439], [2.984, 8.656, 12.053], [5.565, 9.463, 7.362], [1.804, 0.98, 8.486], [0.314, 6.032, 10.496], [3.583, 2.873, 5.706], [0.832, 9.074, 6.368], [8.71, 1.339, 9.919], [8.568, 6.41, 6.928], [1.472, 10.261, 9.532], [7.041, 9.083, 7.924], [3.903, 4.361, 8.004], [9.746, 10.258, 11.486], [1.005, 6.893, 8.041], [4.42, 4.039, 6.489], [9.868, 6.897, 6.039], [6.25, 10.208, 11.871], [7.665, 3.741, 12.231], [9.535, 0.22, 5.36], [8.294, 2.97, 7.989], [2.59, 0.873, 15.313], [4.092, 9.057, 10.933], [8.001, 0.454, 5.892], [0.483, 0.132, 6.094], [3.167, 1.306, 5.915], [6.786, 10.088, 5.155], [8.024, 4.979, 6.306], [1.794, 5.872, 11.152], [8.211, 4.985, 16.012], [9.292, 4.842, 14.818], [7.524, 7.674, 7.17], [7.779, 2.079, 5.714], [0.487, 0.898, 7.541], [6.672, 8.946, 9.515], [7.139, 5.334, 11.965], [7.997, 10.326, 7.422], [5.934, 3.531, 6.696], [3.774, 6.914, 6.126], [7.677, 2.509, 9.454], [9.36, 1.368, 11.425], [2.477, 7.12, 11.918], [7.532, 3.424, 6.638], [3.86, 3.007, 11.215], [3.947, 5.738, 8.877], [5.308, 9.598, 5.765], [4.627, 8.132, 5.414], [0.841, 7.464, 6.517], [4.285, 0.281, 5.348], [8.694, 4.134, 13.502], [6.118, 2.197, 9.33], [8.187, 1.92, 12.462], [4.521, 3.714, 12.485], [4.343, 5.45, 5.661], [10.339, 6.849, 9.201], [5.818, 6.01, 11.392], [9.703, 6.418, 14.468], [0.253, 4.219, 15.357], [0.23, 2.109, 11.736], [2.705, 5.578, 9.848], [6.075, 3.148, 12.716], [1.712, 0.873, 5.283], [9.97, 7.457, 15.659], [2.579, 5.574, 15.242], [3.826, 3.07, 20.839], [4.409, 6.371, 15.603], [3.518, 3.363, 13.728], [9.027, 8.316, 22.793], [1.537, 8.425, 17.586], [10.324, 3.065, 22.421], [2.412, 8.318, 21.32], [5.076, 3.066, 22.423], [6.547, 10.066, 21.031], [6.71, 1.222, 17.765], [1.661, 4.617, 12.11], [9.076, 6.564, 20.836], [6.703, 8.417, 17.321], [9.026, 1.318, 22.793], [10.324, 6.565, 22.421], [10.325, 10.064, 22.422], [7.661, 1.315, 21.318], [1.664, 4.958, 17.069], [2.649, 8.42, 19.256], [3.954, 2.949, 18.715], [5.316, 1.005, 14.648], [9.076, 10.064, 20.836], [3.778, 8.318, 22.797], [6.587, 4.449, 17.067], [0.601, 10.13, 17.402], [3.777, 4.822, 22.797], [2.411, 4.818, 21.322], [4.41, 6.374, 18.88], [5.233, 8.291, 18.853], [0.968, 4.816, 22.844], [3.777, 1.319, 22.796], [9.027, 4.817, 22.794], [1.299, 6.567, 21.032], [10.462, 1.7, 18.437], [9.077, 3.066, 20.835], [6.22, 8.315, 22.841], [7.981, 4.966, 19.047], [6.549, 3.065, 21.032], [3.147, 9.486, 16.983], [5.075, 10.065, 22.422], [9.569, 10.294, 18.699], [7.801, 8.026, 19.093], [6.22, 1.315, 22.844], [3.172, 6.614, 17.303], [1.298, 3.066, 21.034], [1.298, 10.068, 21.033], [7.662, 4.815, 21.318], [8.047, 10.14, 17.385], [2.411, 1.317, 21.322], [9.265, 6.664, 18.609], [10.419, 8.305, 18.959], [7.661, 8.316, 21.318], [4.097, 10.006, 18.741], [0.416, 8.677, 15.236], [5.269, 1.254, 19.163], [3.826, 10.067, 20.838], [5.075, 6.565, 22.422], [6.547, 6.565, 21.031], [3.827, 6.568, 20.837], [7.876, 2.826, 17.292], [5.546, 10.157, 17.13], [0.969, 8.316, 22.845], [8.048, 1.322, 19.299], [2.733, 1.225, 19.031], [9.242, 3.208, 18.747], [0.423, 6.751, 16.897], [5.893, 6.438, 17.293], [0.969, 1.315, 22.845], [2.737, 4.808, 19.086], [6.22, 4.814, 22.843], [5.294, 2.645, 17.062], [3.289, 9.046, 13.623], [1.751, 4.375, 13.981], [1.519, 9.418, 11.905], [4.345, 9.884, 15.254], [8.002, 3.618, 10.618], [1.531, 9.934, 14.204], [0.005, 4.75, 18.341], [8.644, 7.617, 16.658], [4.625, 5.347, 12.342], [5.292, 4.546, 18.806], [6.449, 1.162, 12.996], [4.025, 2.368, 15.346], [4.245, 2.532, 9.377], [5.33, 4.675, 15.492], [2.625, 3.134, 17.026], [1.627, 1.286, 17.252], [5.991, 7.576, 11.65], [1.82, 2.889, 11.144]]}, "structure_after_r2SCAN": {"cell_angstrom": [10.5, 10.5, 28.0], "elements": "O Si O Si O O O O O O Si O Si O O O O Si O Si O O O Si O O Si O O O O Si Si Si O O Si O Si O O O O O O O Si Si Si O Si O Si Si O Si O O O O Si O Si Si O O O O O O Si O O Hf O O Hf Hf Hf Hf O Hf O O Hf O Hf Hf Hf Hf O Hf O O O Hf O O Hf Hf O O O O O O O O O O O Hf Hf O O O O O Hf O Hf Hf O Hf Hf O O O Hf O O O O O O O Hf O O O O O O O Mg O Sc O Mg O O O O Mg Sc Mg O O Mg O Mg", "tags": "01110011101001001010010001100110000011100011000111010000011110111111101121121222211212222111122112211222212212121121222121121112222112111112121111111111111111111", "positions_angstrom": [[3.092, 1.121, 7.521], [0.446, 9.535, 10.542], [5.24, 5.789, 9.889], [5.738, 8.908, 10.827], [2.183, 6.984, 5.729], [3.866, 6.94, 7.77], [2.185, 2.257, 9.34], [10.164, 8.383, 9.701], [5.512, 7.764, 15.01], [9.058, 6.115, 8.439], [3.003, 8.439, 11.832], [5.565, 9.463, 7.362], [1.804, 0.98, 8.486], [0.257, 6.065, 10.498], [3.583, 2.873, 5.706], [0.832, 9.074, 6.368], [8.909, 1.352, 9.866], [8.568, 6.41, 6.928], [1.49, 10.247, 9.506], [7.041, 9.083, 7.924], [3.903, 4.361, 8.004], [9.809, 10.203, 11.475], [1.005, 6.893, 8.041], [4.42, 4.039, 6.489], [9.868, 6.897, 6.039], [5.982, 10.185, 11.672], [7.623, 3.625, 12.167], [9.535, 0.22, 5.36], [8.294, 2.97, 7.989], [2.703, 0.632, 14.945], [4.061, 8.743, 10.638], [8.001, 0.454, 5.892], [0.483, 0.132, 6.094], [3.167, 1.306, 5.915], [6.786, 10.088, 5.155], [8.024, 4.979, 6.306], [1.739, 5.764, 11.061], [8.518, 4.888, 16.023], [9.396, 4.56, 14.689], [7.524, 7.674, 7.17], [7.779, 2.079, 5.714], [0.487, 0.898, 7.541], [6.707, 8.83, 9.49], [7.135, 5.246, 11.961], [7.997, 10.326, 7.422], [5.934, 3.531, 6.696], [3.774, 6.914, 6.126], [7.734, 2.403, 9.416], [9.475, 1.316, 11.406], [2.494, 6.915, 11.895], [7.532, 3.424, 6.638], [3.982, 3.241, 10.898], [3.947, 5.738, 8.877], [5.308, 9.598, 5.765], [4.627, 8.132, 5.414], [0.841, 7.464, 6.517], [4.285, 0.281, 5.348], [8.529, 3.886, 13.531], [6.201, 1.983, 9.264], [8.219, 1.789, 12.353], [4.548, 3.632, 12.316], [4.343, 5.45, 5.661], [10.323, 6.849, 9.172], [5.828, 5.978, 11.439], [9.894, 6.018, 14.078], [0.293, 3.8, 15.136], [0.349, 2.016, 11.829], [2.63, 5.578, 9.737], [6.06, 3.004, 12.558], [1.712, 0.873, 5.283], [10.16, 7.144, 15.19], [2.686, 5.096, 14.852], [4.0, 2.677, 20.335], [4.524, 5.958, 14.995], [3.466, 2.984, 13.336], [9.201, 7.923, 22.289], [1.679, 8.05, 17.102], [10.498, 2.672, 21.917], [2.586, 7.925, 20.816], [5.25, 2.673, 21.919], [6.721, 9.673, 20.527], [6.858, 0.869, 17.247], [1.62, 4.47, 11.944], [9.25, 6.172, 20.332], [6.862, 8.053, 16.789], [9.2, 0.925, 22.289], [10.498, 6.172, 21.917], [10.499, 9.672, 21.918], [7.835, 0.923, 20.814], [1.836, 4.614, 16.723], [2.845, 7.992, 18.755], [4.114, 2.585, 18.263], [5.485, 0.762, 14.439], [9.25, 9.672, 20.332], [3.952, 7.926, 22.293], [6.7, 4.116, 16.731], [0.745, 9.765, 16.918], [3.951, 4.429, 22.293], [2.585, 4.426, 20.818], [4.542, 6.107, 18.356], [5.425, 7.952, 18.375], [1.142, 4.423, 22.34], [3.951, 0.926, 22.292], [9.201, 4.424, 22.29], [1.473, 6.175, 20.528], [10.602, 1.315, 17.969], [9.251, 2.673, 20.331], [6.394, 7.922, 22.337], [8.089, 4.539, 18.62], [6.723, 2.672, 20.528], [3.282, 9.165, 16.529], [5.249, 9.672, 21.918], [9.696, 9.882, 18.179], [7.97, 7.641, 18.555], [6.394, 0.922, 22.34], [3.31, 6.299, 16.778], [1.472, 2.673, 20.53], [1.472, 9.675, 20.529], [7.836, 4.423, 20.814], [8.195, 9.811, 16.856], [2.585, 0.924, 20.818], [9.379, 6.232, 18.037], [10.564, 7.898, 18.434], [7.835, 7.923, 20.814], [4.27, 9.643, 18.261], [0.696, 8.289, 14.801], [5.436, 0.876, 18.681], [4.0, 9.674, 20.334], [5.249, 6.172, 21.918], [6.721, 6.172, 20.527], [4.001, 6.176, 20.333], [8.019, 2.487, 16.753], [5.704, 9.78, 16.672], [1.143, 7.923, 22.341], [8.192, 0.955, 18.781], [2.894, 0.851, 18.563], [9.392, 2.825, 18.241], [0.543, 6.366, 16.439], [6.041, 6.098, 16.799], [1.143, 0.922, 22.341], [2.88, 4.471, 18.61], [6.394, 4.422, 22.339], [5.43, 2.33, 16.675], [3.407, 8.871, 13.33], [1.672, 3.916, 13.728], [1.548, 9.224, 11.749], [4.509, 9.574, 14.886], [7.958, 3.546, 10.569], [1.652, 9.747, 13.908], [0.161, 4.391, 17.976], [8.82, 7.428, 16.086], [4.686, 5.299, 12.523], [5.41, 4.238, 18.363], [6.494, 1.027, 12.803], [4.127, 2.103, 15.001], [4.337, 2.467, 9.2], [5.466, 4.274, 15.09], [2.77, 2.782, 16.62], [1.763, 0.935, 16.829], [6.023, 7.541, 11.69], [1.941, 2.774, 11.105]]}, "run_times": ["melt and quench of 2 cells with the learned potential PET-MAD, 64 runs (161 atoms): 1,972 to 5,791 s each on 4 vCPUs (AMD EPYC, Intel Xeon).", "r²SCAN relaxation, 128 runs (161 atoms): 85 to 767 s each on 16 vCPUs (AMD EPYC, Intel Xeon).", "HSE06 single point, 4 runs (161 atoms): 411 to 1,130 s each on 16 vCPUs (AMD EPYC, Intel Xeon)."]}